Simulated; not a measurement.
{"formula": "K3Ca2MoO6", "space_group": "C2/m", "property": "band gap", "method": {"name": "HSE06, without phonons or spin–orbit coupling", "program": "dft", "known_error": "In our one test on a magnet of a 4d or 5d metal HSE06's gap was about 2 eV wider than the measured one, and in 44 magnetic insulators of 3d metals it missed by 0.7 eV on average."}, "notes": ["Whether the gap is direct is judged in the zone of the magnetic cell, which is twice as large as the crystal's primitive cell and folds its bands.", "An atomic sphere holds only a third to three quarters of a 4d or 5d ion's spin.", "The remaining notes are on the crystal's structure and ground state.", "The gap in r²SCAN+U may be too narrow, but a U on Mo or W can also open a gap in a crystal that is really a metal.", "r²SCAN+U can choose the wrong magnetic order, or give one to a crystal that really has none.", "A U can give moments to a compound with one d electron that really has none, as it does the metal SrVO₃, and VO₂, whose ions really pair."], "caution": "Some of these results are doubtful; see the notes after them.", "values": {"band_gap_eV": 2.02, "gap_type": "direct", "least_direct_gap_eV": 2.02, "sizes_of_the_largest_moments_within_atomic_spheres_μB": {"Mo": 0.53}}, "structure": {"cell": {"a": 5.783, "b": 10.116, "c": 6.369, "beta": 107.67}, "sites": [["K", "2a", 0, 0, 0], ["K", "4g", 0, 0.3301, 0], ["Ca", "4h", 0, 0.1698, 0.5], ["Mo", "2d", 0, 0.5, 0.5], ["O", "4i", 0.2813, 0, 0.6786], ["O", "8j", 0.2108, 0.3526, 0.6869]], "relaxed_in": "r²SCAN+U (U = 2.7 eV on Mo)", "starting_structure": "a calculated one from the Alexandria database"}, "ground_state": {"method": "r²SCAN+U", "program": "dft", "energy_above_hull_meV_per_atom": 32, "band_gap_eV": 1.55, "magnetic_order": "antiferromagnetic"}, "notes_on_the_results": {"notes": ["HSE06 can hold up moments and open a false gap in a compound of a 4d or 5d metal that is really a metal, as many ruthenates and molybdates are.", "The remaining notes are on the crystal's structure and ground state.", "The lowest calculated mixture of competing phases rests on the fitted energy of Mo, with which that metal's compounds are usually off by 0.1 eV for each of its atoms, and seldom by over 0.3. Alloys and other metal-rich compounds of Mo are left out in r²SCAN+U, and one of them might lower the mixture."]}, "run_times": {"this_property": ["HSE06 single point with band energies, 2 runs (24 atoms, 24 k-points, bands at 5 k-points, spin-polarised): 36 to 88 s each on 16 vCPUs.", "PBEsol+U single point, 2 runs (24 atoms, 9 k-points, spin-polarised): 9 to 12 s each on 4 vCPUs (Intel Xeon).", "PBEsol+U search for the lowest filling of the orbitals (24 atoms, 9 k-points, spin-polarised, light settings): 2.0 min on 4 vCPUs (Intel Xeon).", "Together these used 42 vCPU-minutes."]}}